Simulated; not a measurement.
{"series": "Substitutes for As, and its vacancy, at the perfect 60° dislocation (As core) in AlAs", "what_changes": "the defect", "about": "These values are gathered from the members' own records, and the series may have further members that aren't given here. A pair of members is compared in the methods that have both. The methods disagree on it if two put it in opposite orders, each by more than any stated margin, and it's otherwise too close to tell if one is within that margin. Signs are counted likewise. A percentage is null where the mean size is within the margin. Agreement between methods doesn't show that they're right.", "quantities": [{"quantity": "the binding energy at the best place found, with the Fermi level at mid-gap unless a note says otherwise, in eV (positive for attraction)", "methods_and_checks": ["Plane-wave PAW DFT, on periodic arrays of dislocations 1 to 4 nm apart. r²SCAN relaxed the structures, and the other methods are single points. This kind of calculation missed its small check against measurements. In Si, r²SCAN binds neutral O 44% and neutral B 90% more strongly than measured, and neutral Au 53% more weakly, though measurements average over sites. A weaker check of sites, mostly against images of nitride alloys, passed with 9 of 10: in eight cases in GaN, AlN and diamond (four from one experiment) r²SCAN puts the solute on the observed side of the core, as its size alone would, and in GaN it picks the dislocation that gathers more Al, but not the one that gathers more Mg. Binding energies in other hosts, and the charge levels, are unchecked."], "members": [{"member": "vacancy", "note": "Its charge is +1 at the core and +1 in the perfect crystal. Its record lists doubts.", "r²SCAN": 2.94, "HSE06": 2.96, "dielectric-dependent r²SCAN hybrid": 3.06}, {"member": "C", "note": "Its charge is +1 at the core and −1 in the perfect crystal. Its record lists doubts.", "r²SCAN": 0.71, "HSE06": 0.92, "dielectric-dependent r²SCAN hybrid": 0.84}, {"member": "N", "r²SCAN": 1.33, "HSE06": 1.33, "dielectric-dependent r²SCAN hybrid": 1.38}, {"member": "O", "note": "Its charge is +1 at the core and +1 in the perfect crystal. Its record lists doubts.", "r²SCAN": 2.58, "HSE06": 2.56, "dielectric-dependent r²SCAN hybrid": 2.65}, {"member": "Al", "note": "Its charge is +1 at the core and 0 in the perfect crystal. Its record lists doubts.", "r²SCAN": 3.41, "HSE06": 3.52, "dielectric-dependent r²SCAN hybrid": 3.58}, {"member": "Si", "note": "Its charge is +1 at the core and −1 in the perfect crystal. Its record lists doubts.", "r²SCAN": 1.3, "HSE06": 1.48, "dielectric-dependent r²SCAN hybrid": 1.45}, {"member": "P", "r²SCAN": 0.19, "HSE06": 0.19, "dielectric-dependent r²SCAN hybrid": 0.19}, {"member": "S", "note": "Its charge is +1 at the core and +1 in the perfect crystal. Its record lists doubts.", "r²SCAN": 0.78, "HSE06": 0.74, "dielectric-dependent r²SCAN hybrid": 0.82}, {"member": "Ga", "note": "Its charge is +1 at the core and 0 in the perfect crystal. Its record lists doubts.", "r²SCAN": 2.89, "HSE06": 3.05, "dielectric-dependent r²SCAN hybrid": 3.06}, {"member": "Ge", "note": "Its charge is +1 at the core and −1 in the perfect crystal. Its record lists doubts.", "r²SCAN": 1.17, "HSE06": 1.38, "dielectric-dependent r²SCAN hybrid": 1.31}, {"member": "Se", "note": "Its charge is +1 at the core and +1 in the perfect crystal. Its record lists doubts.", "r²SCAN": 0.64, "HSE06": 0.6, "dielectric-dependent r²SCAN hybrid": 0.67}, {"member": "In", "note": "Its charge is +1 at the core and 0 in the perfect crystal. Its record lists doubts.", "r²SCAN": 3.05, "HSE06": 3.16, "dielectric-dependent r²SCAN hybrid": 3.19}, {"member": "Sb", "r²SCAN": 0.39, "HSE06": 0.38, "dielectric-dependent r²SCAN hybrid": 0.4}, {"member": "Te", "note": "Its charge is +1 at the core and +1 in the perfect crystal. Its record lists doubts.", "r²SCAN": 0.52, "HSE06": 0.49, "dielectric-dependent r²SCAN hybrid": 0.54}, {"member": "Bi", "r²SCAN": 0.61, "HSE06": 0.58, "dielectric-dependent r²SCAN hybrid": 0.57}], "agreement": {"margin": 0.03, "all methods": {"on_each_member's_sign": {"agree": 15, "disagree": 0}, "on_each_pair's_order": {"agree": 99, "disagree": 3, "too_close_to_tell": 3}}, "HSE06 against r²SCAN": {"on_each_member's_sign": {"agree": 15, "disagree": 0}, "on_each_pair's_order": {"agree": 100, "disagree": 3, "too_close_to_tell": 2}, "mean_difference": 0.0553, "mean_absolute_difference_as_percent_of_the_mean_size": 5.2, "mean_absolute_difference_in_changes_between_members_as_percent_of_their_mean_size": 8.5}, "dielectric-dependent r²SCAN hybrid against r²SCAN": {"on_each_member's_sign": {"agree": 15, "disagree": 0}, "on_each_pair's_order": {"agree": 100, "disagree": 0, "too_close_to_tell": 5}, "mean_difference": 0.08, "mean_absolute_difference_as_percent_of_the_mean_size": 5.7, "mean_absolute_difference_in_changes_between_members_as_percent_of_their_mean_size": 6.3}}}]}